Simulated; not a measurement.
{"formula": "Ba3BiP", "space_group": "P2_1/c", "property": "relaxed structure and formation energy", "method": {"name": "r²SCAN+rVV10", "program": "dft"}, "notes": ["The values with spin–orbit coupling rest on a further run, with no atom moved. All the others leave it out.", "The hull is built from a list of measured and predicted phases of these elements, in the same method. Most of those were relaxed by a learned potential and then loosely by DFT, which in a few left the potential's cell as it was.", "Without spin–orbit coupling, which lowers free atoms of Tl, Pb, Bi and Po, the cohesive energy is too high.", "A label such as Ba1 counts that element's sites, in the structure's order.", "The formation energy is relative to bcc Ba, rhombohedral Bi and black P (measured enthalpies usually start from red P or else from white P, which lies higher).", "With spin–orbit coupling a gap in r²SCAN+rVV10 is usually too narrow, so it needn't be nearer the real one than the gap without."], "caution": "Some of these results are doubtful; see the notes after them.", "structure": {"cell": {"a": 9.707, "b": 8.993, "c": 9.406, "beta": 100.88}, "sites": [["Ba", "4e", 0.0425, 0.0044, 0.2165], ["Ba", "4e", 0.2552, 0.6091, 0.0757], ["Ba", "4e", 0.3703, 0.2083, 0.9771], ["Bi", "4e", 0.4038, 0.5655, 0.7613], ["P", "4e", 0.0654, 0.2148, 0.5156]], "relaxed_in": "r²SCAN+rVV10", "before_relaxation": {"source": "a calculated one from the Alexandria database", "space_group": "P2_1/c", "cell": {"a": 9.83, "b": 8.95, "c": 9.911, "beta": 100.64}, "sites": [["Ba", "4e", 0.051, 0.0269, 0.2043], ["Ba", "4e", 0.2436, 0.604, 0.0678], ["Ba", "4e", 0.3805, 0.2049, 0.9807], ["Bi", "4e", 0.4056, 0.568, 0.7649], ["P", "4e", 0.0686, 0.2204, 0.4874]]}}, "values": {"formation_energy_eV_per_atom": -1.188, "energy_above_hull_meV_per_atom": 35, "cohesive_energy_eV_per_atom": 3.74, "band_gap_eV": 0.88, "gap_is_direct": false, "least_direct_gap_eV": 0.95, "density_g_per_cm3": 5.37, "volume_Å3_per_atom": 40.32, "magnetic_order": "none", "formation_energy_with_spin_orbit_eV_per_atom": -1.183, "band_gap_with_spin_orbit_eV": 0.74, "least_direct_gap_with_spin_orbit_eV": 0.89, "dimensions_of_bonding": 3, "is_polar": false, "nearest_neighbours_Å": {"Ba–P": 3.13, "Ba–Bi": 3.51}, "neighbours": {"Ba1": "4 P at 3.19 to 3.51 Å and 1 Bi at 3.51 Å [BaP₄, all to one side, with angles of 72 to 159°]", "Ba2": "2 P at 3.21 and 3.44 Å and 3 Bi (1 at 3.55, 1 at 3.57 and 1 at 3.72 Å)", "Ba3": "1 P at 3.13 Å and 4 Bi (2 at 3.60, 1 at 3.65 and 1 at 3.85 Å)", "Bi": "8 Ba at 3.51 to 3.85 Å", "P": "7 Ba at 3.13 to 3.51 Å"}, "shortest_distances_of_other_pairs_Å": {"Ba–Ba": 3.75}, "lowest_mixture_of_other_formulas": [{"formula": "Ba3Bi2", "space_group": "I-42d", "share_of_atoms": 0.5, "formation_energy_eV_per_atom": -1.177, "structure_is_by_analogy": true}, {"formula": "Ba3P2", "space_group": "I-42d", "share_of_atoms": 0.5, "formation_energy_eV_per_atom": -1.259, "structure_is_from": "the Materials Project"}], "energy_above_that_mixture_meV_per_atom": 30}, "notes_on_the_results": {"notes": ["DFT reaches this structure both by itself and after a learned potential has taken the relaxation's first steps. No distortion of lower symmetry was looked for, except any that an order of spins or orbitals brings, so the crystal may be unstable against one.", "Through its 4 P, Ba1 shares edges with 6 Ba, and corners with 12 Ba (Ba–P–Ba 84 to 160°). Through its 2 P, Ba2 shares edges with 3 Ba, and corners with 6 Ba (Ba–P–Ba 74 to 158°). Through its 1 P, Ba3 shares corners with 6 Ba (Ba–P–Ba 74 to 158°). That count leaves out Bi.", "The crystal lies 35 meV per atom above another structure of this formula, one built by analogy with a form of Ca₃BiP, in space group Pnma. That structure has a formation energy of −1.223 eV per atom and 43.2 Å³ per atom, and is listed with 20 atoms in its primitive cell. On its own mesh of k-points, that structure's gap is 1.0 eV in r²SCAN+rVV10 (a full calculation, which looks between those k-points, may find it up to 1 eV narrower, or closed).", "The relaxed crystal is itself among the listed phases, one from Alexandria.", "No moments survive from a start with parallel spins.", "The band gap is indirect, from a point near k = (0.17, 0.28, 0.23) to Γ. At their nearest, the two edges' k-points lie 0.29 Å⁻¹ apart. The least direct gap lies at Γ. Here k is in the reciprocal axes of the conventional cell.", "Spin–orbit coupling narrows the gap in r²SCAN+rVV10 little, if at all. In our tests on such compounds of Pb, Bi or Po, that gap was typically 20 to 30% narrower than HSE06's, which may itself be too wide."], "on_the_method": {"known_error": "On compounds with a large volume per atom in our tests, it missed measured formation enthalpies by 0.06 eV per atom and volumes by 1.7% on average. Its competing phases and elements may have used any of our builds. Put on one zero, their energies agreed within 0.13 meV per atom in nine of ten, but about one magnetic run in fifty ended in another state."}}, "run_times": {"relaxation_and_ground_state": ["The learned potential PET-MAD, first guess at the structure, which DFT may not use (20 atoms): 15 s on 4 vCPUs (AMD EPYC).", "r²SCAN+rVV10 single point, 3 runs (20 atoms): from 10 s (3×3×3 k-mesh) to 15 s (18 k-points, spin-polarised) on 16 vCPUs (AMD EPYC), summing to 36 s.", "r²SCAN+rVV10 relaxation, 3 runs (20 atoms): from 15 s (18 k-points, 5 steps) to 25 s (24 k-points, 8 steps) on 16 vCPUs (AMD EPYC), summing to 59 s.", "r²SCAN+rVV10 single point with band energies, 2 runs (20 atoms, 36 k-points): 21 s (bands at 36 k-points) and 36 s (bands at 89 k-points) on 16 vCPUs (AMD EPYC).", "r²SCAN+rVV10+SOC single point with band energies, 2 runs (20 atoms, 3×3×3 k-mesh): 35 s (bands at 14 k-points) and 48 s (with a search for the band edges over many further k-points) on 16 vCPUs (AMD EPYC).", "Together these used 64 vCPU-minutes."]}}